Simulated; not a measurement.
{"formula": "Ra2NbMoO6", "space_group": "Fm-3m", "property": "magnetocrystalline anisotropy and orbital moments", "method": {"name": "r²SCAN with spin–orbit coupling, in the projected form, by second variation", "program": "dft", "known_error": "On insulators with first-row d³ or high-spin d⁵ ions in our tests, it missed the measured anisotropy by up to 0.35 meV per magnetic atom. On eight of those in the DFT code, second variation missed by up to 0.13 meV, which was half of that crystal's measured value, and gave the wrong sign for one with a tiny anisotropy. r²SCAN has no unique form for spins that can tilt. On 60 random magnets with small cells, in the DFT code but with older PAW data and coarser k-meshes, the spin–orbit part in its multicollinear form, which we trust less, differed from the projected form's by a median of 21%, and had the other sign for 6. In the projected form, second variation came within 10% of self-consistent runs for 56 of the 58 of those that had both."}, "notes": ["These values belong to the calculated collinear order, which may well not be the real one, and another order would have others.", "Spin–orbit coupling is added to the collinear state by second variation. In r²SCAN the spin moments within atomic spheres are Mo ±1.57 μB. This calculation leaves out the U, so its moments and gap differ from the ground state's. Without spin–orbit coupling, and on a rough k-mesh, the gap is about 0.4 eV.", "With so heavy an element, second variation can be a third off a self-consistent result.", "With 4d and 5d ions we have set three insulators against measurements, whose sizes are uncertain by a factor of two or three. For SrRu₂O₆ and NaOsO₃ r²SCAN gave the measured easy axis, but a smaller size, by up to about five times, or fifteen with canting left out. For (NH₄)₂ReF₆, with rubidium standing in for its ammonium, it gave about twice the size that a powder's susceptibility suggests, and the other sign.", "The anisotropy is for 0 K, and includes the dipolar energy. We haven't tested the orbital moments against measurements.", "The remaining notes are on the crystal's structure and ground state.", "Nearly all the compounds of Ra from which the hull is built are copies of like elements' compounds, so a missing competing phase is likelier than usual.", "The gap in r²SCAN+U may be too narrow, but a U on Mo or W can also open a gap in a crystal that is really a metal.", "r²SCAN+U can choose the wrong magnetic order, or give one to a crystal that really has none."], "caution": "Some of these results are doubtful; see the notes after them.", "values": {"anisotropy_constant_MJ_per_m3": 0.15, "anisotropy_energy_meV_per_magnetic_atom": 0.14, "easy_axis": "c", "direction_is_clear_of_the_known_error": false, "orbital_moments_μB": {"spins along c": {"Nb": -0.009, "Mo": -0.059, "O": 0.002}, "spins along a": {"Nb": 0.001, "Mo": -0.055, "O": 0.001}}}, "structure": {"cell": {"a": 8.322}, "sites": [["Ra", "8c", 0.25, 0.25, 0.25], ["Nb", "4a", 0, 0, 0], ["Mo", "4b", 0.5, 0.5, 0.5], ["O", "24e", 0.2416, 0, 0]], "relaxed_in": "r²SCAN+U (U = 2.7 eV on Mo)", "starting_structure": "a guess, made by putting other elements into another crystal's structure, with its cell estimated from like compounds, by learned potentials and a fit to DFT's volumes"}, "ground_state": {"method": "r²SCAN+U", "program": "dft", "energy_above_hull_meV_per_atom": 0, "magnetic_order": "antiferromagnetic"}, "notes_on_the_results": {"notes": ["In the calculated order, spins are opposed in 2/3 of the Mo–Mo pairs at 5.88 Å and in none at 8.32 Å. The real crystal's pattern can be another.", "The easy axis comes out as c. Spins at right angles to it, along a, cost 0.138 meV per magnetic atom more, so K = 0.153 MJ/m³. In our tests on insulators semilocal functionals have missed by as much as this K, so which direction is easiest is in some doubt. The order has less symmetry than the crystal, and this is for the domain whose spins are reversed by the shortest step along [011] and kept by that along [110].", "In meV per magnetic atom, the energy along a less that along c is made of +0.149 from spin–orbit coupling in second variation and −0.011 from the dipolar fields between the atoms (without a sample's shape). Half the change in each element's spin–orbit energy is Ra +0.009, Nb +0.006, Mo +0.141, O −0.001. That splits what two elements cause together equally between them, and would add up to the first part if second order were exact.", "Orbital moments are means over a site's atoms, projected on orthogonalised (Löwdin) atomic orbitals, in second variation, and positive where parallel to the atom's spin.", "The dipolar part is summed over the spin density of the run without spin–orbit coupling. It leaves out each atom's field on itself, taking an atom to be all the points that lie nearest to it.", "In its projected form, r²SCAN sees the spin density only along the direction that is being tested, so a tilt of the spins away from that direction has no exchange field.", "The finest k-mesh has 512 points, with a smearing of 0.05 eV. The directions are compared by their free energies at that smearing. The PAW data and the cutoff, of 594 eV, are the defaults of the DFT code.", "The remaining notes are on the crystal's structure and ground state.", "The lowest calculated mixture of competing phases rests on the fitted energy of Mo, with which that metal's compounds are usually off by 0.1 eV for each of its atoms, and seldom by over 0.3. Alloys and other metal-rich compounds of Mo are left out in r²SCAN+U, and one of them might lower the mixture."]}, "run_times": {"this_property": ["r²SCAN single point, 2 runs (20 atoms, spin-polarised): 16 s (32 k-points) and 16 s (64 k-points) on 4 vCPUs (Intel Xeon).", "NumPy and SciPy, dipolar sum over the spin density: 10 s on 4 vCPUs (Intel Xeon).", "r²SCAN single point with force-theorem magnetic anisotropy, continued from the converged state, 2 runs (20 atoms, 64 k-points, spin-polarised): 47 s and 2.5 min (512-point k-mesh for the non-self-consistent bands) on 4 vCPUs (Intel Xeon).", "Together these used 16 vCPU-minutes."]}}